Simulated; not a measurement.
{"formula": "Sn4GeS6", "space_group": "Cc", "property": "relaxed structure and formation energy", "method": {"name": "r²SCAN+rVV10", "program": "dft"}, "notes": ["The values with spin–orbit coupling rest on a further run, with no atom moved. All the others leave it out.", "The hull is built from a list of measured and predicted phases of these elements, in the same method. Most of those were relaxed by a learned potential and then loosely by DFT, which in a few left the potential's cell as it was.", "A label such as Sn1 counts that element's sites, in the structure's order.", "The formation energy is relative to grey Sn, diamond Ge and orthorhombic S₈.", "Our list of phases has no other structure of this formula, so none was compared.", "The gap in r²SCAN+rVV10 is typically 20 to 30% too narrow, by our tests."], "caution": "Some of these results are doubtful; see the notes after them.", "values": {"formation_energy_eV_per_atom": -0.381, "energy_above_hull_meV_per_atom": 110, "cohesive_energy_eV_per_atom": 3.69, "band_gap_eV": 1.3, "gap_is_direct": false, "least_direct_gap_eV": 1.48, "density_g_per_cm3": 4.0, "volume_Å3_per_atom": 27.89, "magnetic_order": "none", "formation_energy_with_spin_orbit_eV_per_atom": -0.373, "band_gap_with_spin_orbit_eV": 1.27, "least_direct_gap_with_spin_orbit_eV": 1.45, "dimensions_of_bonding": 3, "is_polar": true, "nearest_neighbours_Å": {"Ge–S": 2.18, "Sn–S": 2.52}, "neighbours": {"Sn1 and Sn2": "4 S (3 at 2.52 to 2.70 and 1 at 3.23 to 3.30 Å) [SnS₄, with angles of 78 to 134°; 1 more S at 3.43 to 3.45 Å]", "Sn3": "5 S at 2.53 to 3.28 Å [1 more S at 3.46 Å]", "Sn4": "4 S (3 at 2.63 to 2.73 and 1 at 3.34 Å) [distorted SnS₃ trigonal pyramid; 1 more S at 3.56 Å]", "Ge": "4 S (1 at 2.18, 1 at 2.21 and 2 at 2.24 Å) [GeS₄ tetrahedron, angles 102 to 120°]", "S1": "4 Sn (2 at 2.69, 1 at 2.73 and 1 at 2.83 Å)", "S2": "1 Ge at 2.24 Å and 3 Sn (1 at 2.64, 1 at 2.70 and 1 at 3.28 Å)", "S3": "4 Sn (2 at 2.52 to 2.53 and 2 at 3.23 to 3.34 Å, the nearest two 95° apart)", "S4 and S6": "1 Ge at 2.18 to 2.21 Å and 2 Sn (1 at 2.63 to 2.69 and 1 at 3.08 to 3.30 Å)", "S5": "1 Ge at 2.24 Å and 2 Sn at 2.66 and 2.67 Å"}, "shortest_distances_of_other_pairs_Å": {"Sn–Sn": 3.51, "Sn–Ge": 3.51}, "lowest_mixture_of_other_formulas": [{"formula": "SnS", "space_group": "Pnma", "share_of_atoms": 0.545, "formation_energy_eV_per_atom": -0.522, "structure_is_from": "the Materials Project"}, {"formula": "SnGeS3", "space_group": "P2_1/c", "share_of_atoms": 0.455, "formation_energy_eV_per_atom": -0.454, "structure_is_from": "the Materials Project"}], "energy_above_that_mixture_meV_per_atom": 110}, "structure": {"cell": {"a": 16.322, "b": 6.923, "c": 13.354, "beta": 125.59}, "sites": [["Sn", "4a", 0, 0.043, 0], ["Sn", "4a", 0.0267, 0.4002, 0.2954], ["Sn", "4a", 0.1804, 0.1948, 0.8034], ["Sn", "4a", 0.3247, 0.3132, 0.1936], ["Ge", "4a", 0.2692, 0.2077, 0.5893], ["S", "4a", 0.0296, 0.223, 0.845], ["S", "4a", 0.1093, 0.2663, 0.5205], ["S", "4a", 0.1441, 0.1423, 0.2146], ["S", "4a", 0.3124, 0.4559, 0.5287], ["S", "4a", 0.3078, 0.0609, 0.0319], ["S", "4a", 0.3632, 0.1766, 0.7916]], "relaxed_in": "r²SCAN+rVV10", "before_relaxation": {"source": "a calculated one from the Alexandria database", "space_group": "Cc", "cell": {"a": 16.243, "b": 7.115, "c": 13.651, "beta": 125.22}, "sites": [["Sn", "4a", 0, 0.0445, 0], ["Sn", "4a", 0.0458, 0.4077, 0.3187], ["Sn", "4a", 0.1873, 0.1718, 0.809], ["Sn", "4a", 0.3247, 0.2979, 0.1928], ["Ge", "4a", 0.2758, 0.217, 0.5984], ["S", "4a", 0.0323, 0.2199, 0.8482], ["S", "4a", 0.1135, 0.2625, 0.535], ["S", "4a", 0.1435, 0.1533, 0.2122], ["S", "4a", 0.3032, 0.4679, 0.5247], ["S", "4a", 0.3156, 0.0438, 0.0396], ["S", "4a", 0.3718, 0.191, 0.7968]]}}, "notes_on_the_results": {"notes": ["DFT reaches this structure both by itself and after a learned potential has taken the relaxation's first steps. No distortion of lower symmetry was looked for, except any that an order of spins or orbitals brings, so the crystal may be unstable against one.", "In a separate calculation of its elastic constants at 0 K, a strain lowered the structure's energy, so it came out mechanically unstable. These values are for it undistorted.", "Through its 4 to 5 S, each Sn shares edges with 0 to 1 Sn and 0 to 1 Ge, and corners with 7 to 9 Sn (Sn–S–Sn 81 to 170°) and 1 to 2 Ge. Through its 4 S, Ge shares an edge with 1 Sn, and corners with 7 Sn.", "No moments survive from a start with parallel spins.", "The band gap is indirect, from the zone-boundary point k = (0.5, 0.5, −0.5) to a point near k = (0.25, 0, −0.49). The least direct gap lies at a point near k = (0.41, 0, −0.65). Here k is in the reciprocal axes of the conventional cell."], "on_the_method": {"known_error": "On compounds with a large volume per atom in our tests, it missed measured formation enthalpies by 0.06 eV per atom and volumes by 1.7% on average. Its competing phases and elements may have used any of our builds. Put on one zero, their energies agreed within 0.13 meV per atom in nine of ten, but about one magnetic run in fifty ended in another state."}}, "run_times": {"relaxation_and_ground_state": ["The learned potential PET-MAD, first guess at the structure, which DFT may not use (22 atoms): 15 s on 4 vCPUs (AMD EPYC).", "r²SCAN+rVV10 single point, 3 runs (22 atoms): from 14 s (72 k-points) to 16 s (24 k-points, spin-polarised) on 16 vCPUs (AMD EPYC), summing to 45 s.", "r²SCAN+rVV10 single point (22 atoms, 12 k-points): 15 s on 4 vCPUs (AMD EPYC).", "r²SCAN+rVV10 relaxation, 2 runs (22 atoms): 21 s (12 k-points, 9 steps) and 27 s (24 k-points, 8 steps) on 16 vCPUs (AMD EPYC).", "r²SCAN+rVV10 single point with band energies, 3 runs (22 atoms, 24 k-points): from 16 s (bands at 20 k-points) to 26 s (bands at 54 k-points) on 16 vCPUs (AMD EPYC), summing to 68 s.", "r²SCAN+rVV10+SOC single point with band energies (22 atoms, 12 k-points, bands at 13 k-points): 35 s on 16 vCPUs (AMD EPYC).", "Together these used 54 vCPU-minutes."]}}